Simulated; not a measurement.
{"material": "amorphous Ba₀.₆Ca₀.₄O₁ on GaN", "family": "amorphous insulators on GaN and silicon carbide", "design": {"channel": "GaN", "host": "Ba", "guest": "Ca", "share": 0.4, "nitrogen": 0}, "what": "one cell of amorphous Ba₀.₆Ca₀.₄O₁", "formula": "Ba29Ca19O48", "method": "Quenched from the melt with the learned potential PET-MAD, which also gave the vibrations, and relaxed with its cell in r²SCAN (our DFT code). The gap with vibrations is from one snapshot, so its difference from the gap at rest is noisy. A gap is at Γ. It passes over one filled level for every 20 anions, and up to as many empty ones that are spread over fewer than ten atoms. Our DFT code is version 0.2.0, and VASP is version 6.6.1, in our patched build r10. PET-MAD gives forces in two ways, as the gradient of its energy and by a quicker direct prediction, which needn't agree with it. This cell was quenched with the gradient, and the glasses in the method's own check against measurements with the direct forces. The optical permittivity is from r²SCAN in VASP.", "check_against_measurements": {"summary": "Barriers for holes were compared with 18 photoemission values from three groups, mostly of simple oxides on GaN. A change of insulator within one group's values was 0.63 eV off, against 1.03 eV for predicting no change, but among the metal oxides alone it was hardly better than predicting no change. Barriers for electrons failed the same check (1.6 eV off, no better than no change), and oxynitrides, the interface's own dipole and the other properties are unchecked.", "properties": {"barrier for holes": {"bar": "missed, with an error in a change of 0.63 eV, where 0.5 was allowed and predicting no change gives 1.03", "least_change_taken_as_resolved": "0.65 eV"}}, "failed": {"barrier for electrons": "an error in a change of 1.63 eV, against a bar of 0.50 and 1.60 for predicting no change"}}, "known_limit": "Against 12 measured cases on GaN and SiC, ten of this method's conduction edges were within about 0.8 eV, as often high as low. MgO's was about 3 eV too low, and that of an oxide of Al and Ti 1.5 eV too high. So a change in the barrier for electrons between insulators was no better than predicting none.", "caveats": ["By our own rule, a cell is partly crystallised if its cations' strongest Bragg peak is over half a perfect crystal's. Glassy ones have 0.15 to 0.4 of it, and some lie between.", "The hybrid's gaps of these glasses can miss those of real films by about 2 eV either way. Silica's is 9.9 eV against a measured 8.9 (Afanas'ev and Stesmans, 2000), and MgO's barriers on GaN are 2.3 eV for holes and 0.1 for electrons, against a measured 1.2 and 2.8 (Supardan and colleagues, 2019)."], "quench_ps": 13.8, "partly_crystallised": false, "density_g_cm3": 4.456, "optical_permittivity_zz": 3.472, "gap_ev": {"r2scan": 2.755, "hse06": 3.631, "dielectric_dependent_pbe0": 4.66, "dielectric_dependent_pbe0_with_vibrations": 4.458}, "cations": {"Ba": {"anions_around": 5.172, "median_bond_angstrom": 2.68}, "Ca": {"anions_around": 4.368, "median_bond_angstrom": 2.281}}, "largest_force_left_ev_angstrom": 0.057, "structure_from_learned_potential": {"lattice_angstrom": [[12.705, 0.0, 0.0], [0.0, 12.705, 0.0], [0.0, 0.0, 12.705]], "sites_fractional": [["Ba", 0.3365, 0.46, 0.3537], ["O", 0.0124, 0.4267, 0.4117], ["Ba", 0.0599, 0.7984, 0.0969], ["O", 0.7462, 0.1298, 0.5726], ["O", 0.9423, 0.168, 0.7843], ["O", 0.4657, 0.8089, 0.2557], ["Ba", 0.3792, 0.0424, 0.148], ["Ba", 0.785, 0.843, 0.5825], ["Ba", 0.0146, 0.0084, 0.4006], ["Ba", 0.1414, 0.2668, 0.3713], ["Ba", 0.9056, 0.2777, 0.5395], ["Ba", 0.2597, 0.7765, 0.2697], ["Ba", 0.945, 0.3333, 0.1887], ["O", 0.8282, 0.9332, 0.4016], ["O", 0.1871, 0.6951, 0.6526], ["Ca", 0.0943, 0.5386, 0.2732], ["Ca", 0.2677, 0.2803, 0.1159], ["Ca", 0.5369, 0.6534, 0.2936], ["Ba", 0.1021, 0.4985, 0.5798], ["Ca", 0.2922, 0.6462, 0.7895], ["O", 0.4788, 0.9865, 0.9569], ["O", 0.8003, 0.0136, 0.927], ["O", 0.7717, 0.4144, 0.5022], ["O", 0.7082, 0.6084, 0.2988], ["Ca", 0.2814, 0.3375, 0.8653], ["O", 0.2179, 0.9554, 0.7758], ["Ba", 0.7988, 0.8152, 0.8871], ["Ca", 0.636, 0.0474, 0.8978], ["O", 0.4238, 0.0271, 0.65], ["Ba", 0.0497, 0.5293, 0.9923], ["O", 0.4059, 0.6922, 0.917], ["O", 0.9421, 0.9278, 0.6848], ["Ca", 0.4755, 0.2049, 0.3569], ["O", 0.3242, 0.2149, 0.2663], ["O", 0.927, 0.5334, 0.2084], ["Ba", 0.6194, 0.4309, 0.3815], ["Ca", 0.8639, 0.5259, 0.3854], ["O", 0.6894, 0.6988, 0.7144], ["O", 0.8907, 0.6704, 0.4885], ["Ca", 0.5375, 0.3456, 0.8791], ["Ba", 0.6183, 0.2726, 0.6376], ["O", 0.3038, 0.8468, 0.4634], ["Ca", 0.8178, 0.0552, 0.7324], ["O", 0.5726, 0.8411, 0.5416], ["Ba", 0.0607, 0.8116, 0.7918], ["O", 0.5438, 0.0546, 0.4089], ["O", 0.2436, 0.3817, 0.5227], ["Ba", 0.9532, 0.1002, 0.982], ["O", 0.6616, 0.959, 0.742], ["O", 0.9552, 0.694, 0.943], ["Ca", 0.322, 0.6865, 0.5274], ["O", 0.6416, 0.4379, 0.7463], ["O", 0.3984, 0.3555, 0.0073], ["O", 0.653, 0.4273, 0.0002], ["O", 0.4696, 0.5909, 0.4493], ["O", 0.1833, 0.2238, 0.7667], ["O", 0.1451, 0.3787, 0.202], ["Ba", 0.4959, 0.8502, 0.752], ["O", 0.0384, 0.8253, 0.3024], ["O", 0.4142, 0.3073, 0.756], ["Ca", 0.5384, 0.3736, 0.1255], ["O", 0.9622, 0.3365, 0.9807], ["Ba", 0.7882, 0.3308, 0.873], ["O", 0.2651, 0.1372, 0.0135], ["Ba", 0.4913, 0.8123, 0.0522], ["Ba", 0.5846, 0.6027, 0.8554], ["Ca", 0.2147, 0.9758, 0.9571], ["O", 0.9489, 0.1824, 0.3383], ["Ba", 0.4138, 0.4538, 0.6244], ["Ca", 0.0361, 0.3106, 0.8109], ["O", 0.4816, 0.3238, 0.4889], ["Ba", 0.335, 0.5578, 0.0492], ["O", 0.149, 0.0727, 0.5507], ["Ba", 0.3804, 0.109, 0.832], ["Ba", 0.7555, 0.5751, 0.0997], ["Ca", 0.4703, 0.8953, 0.4097], ["O", 0.4319, 0.655, 0.6771], ["Ba", 0.0709, 0.7558, 0.4893], ["O", 0.2583, 0.896, 0.1077], ["Ca", 0.0834, 0.072, 0.7188], ["O", 0.6332, 0.2079, 0.8384], ["O", 0.2009, 0.6128, 0.4079], ["Ca", 0.5879, 0.0192, 0.583], ["O", 0.0492, 0.9367, 0.9529], ["Ba", 0.84, 0.7731, 0.3022], ["O", 0.217, 0.4996, 0.8652], ["O", 0.4691, 0.517, 0.2047], ["O", 0.1713, 0.629, 0.1362], ["Ba", 0.7363, 0.1067, 0.3638], ["Ba", 0.2978, 0.2096, 0.5977], ["Ba", 0.808, 0.5392, 0.6581], ["O", 0.6028, 0.2762, 0.2593], ["Ca", 0.2706, 0.949, 0.603], ["O", 0.6668, 0.7253, 0.0008], ["O", 0.9516, 0.4096, 0.6971], ["Ca", 0.5737, 0.6737, 0.5751]]}, "structure_after_r2scan": {"lattice_angstrom": [[12.733, -0.1, 0.135], [-0.1, 13.131, -0.016], [0.135, -0.016, 12.287]], "sites_fractional": [["Ba", 0.3342, 0.4545, 0.3581], ["O", 0.009, 0.4266, 0.4119], ["Ba", 0.0596, 0.7987, 0.0968], ["O", 0.7476, 0.1341, 0.5625], ["O", 0.9441, 0.1658, 0.7804], ["O", 0.4619, 0.7937, 0.2573], ["Ba", 0.3788, 0.0401, 0.1512], ["Ba", 0.7804, 0.8371, 0.5859], ["Ba", 0.0004, 0.0039, 0.4243], ["Ba", 0.1451, 0.2557, 0.3796], ["Ba", 0.9034, 0.2858, 0.5346], ["Ba", 0.2572, 0.7748, 0.2701], ["Ba", 0.9571, 0.3324, 0.1938], ["O", 0.8101, 0.9309, 0.3987], ["O", 0.1788, 0.687, 0.6617], ["Ca", 0.0968, 0.5331, 0.2737], ["Ca", 0.2733, 0.2733, 0.1185], ["Ca", 0.537, 0.6458, 0.2919], ["Ba", 0.1015, 0.4983, 0.5872], ["Ca", 0.2877, 0.647, 0.7996], ["O", 0.4814, 0.988, 0.9525], ["O", 0.7954, 0.0108, 0.9394], ["O", 0.7702, 0.4164, 0.4997], ["O", 0.7095, 0.6061, 0.3012], ["Ca", 0.2814, 0.3392, 0.8649], ["O", 0.2172, 0.9604, 0.7677], ["Ba", 0.7934, 0.8187, 0.8942], ["Ca", 0.639, 0.0525, 0.8936], ["O", 0.4335, 0.0315, 0.6481], ["Ba", 0.0431, 0.5343, 0.9867], ["O", 0.403, 0.6833, 0.931], ["O", 0.9517, 0.9402, 0.6577], ["Ca", 0.4797, 0.2013, 0.3543], ["O", 0.3249, 0.2098, 0.2734], ["O", 0.9299, 0.5249, 0.201], ["Ba", 0.6172, 0.4296, 0.3784], ["Ca", 0.8634, 0.528, 0.383], ["O", 0.6867, 0.7009, 0.7176], ["O", 0.8863, 0.6694, 0.4906], ["Ca", 0.5389, 0.3487, 0.8737], ["Ba", 0.6192, 0.2724, 0.6317], ["O", 0.307, 0.8443, 0.4672], ["Ca", 0.8246, 0.0575, 0.7162], ["O", 0.5723, 0.8399, 0.5427], ["Ba", 0.0592, 0.8236, 0.7827], ["O", 0.5436, 0.0496, 0.3953], ["O", 0.2412, 0.3836, 0.5308], ["Ba", 0.9505, 0.0975, 0.9836], ["O", 0.671, 0.9611, 0.7357], ["O", 0.9529, 0.7005, 0.9421], ["Ca", 0.3183, 0.687, 0.5325], ["O", 0.6179, 0.4467, 0.7317], ["O", 0.4001, 0.3511, 0.0077], ["O", 0.6553, 0.4345, 0.9932], ["O", 0.4691, 0.5874, 0.454], ["O", 0.1851, 0.2246, 0.7705], ["O", 0.1616, 0.3817, 0.2054], ["Ba", 0.4954, 0.8569, 0.7497], ["O", 0.0311, 0.8295, 0.3081], ["O", 0.4153, 0.3052, 0.7546], ["Ca", 0.5423, 0.3715, 0.1218], ["O", 0.9629, 0.3302, 0.9834], ["Ba", 0.7931, 0.3332, 0.8761], ["O", 0.268, 0.1304, 0.0189], ["Ba", 0.4849, 0.8145, 0.0526], ["Ba", 0.5792, 0.605, 0.8638], ["Ca", 0.214, 0.9769, 0.9557], ["O", 0.9531, 0.178, 0.3434], ["Ba", 0.4243, 0.4615, 0.6312], ["Ca", 0.0358, 0.3056, 0.8122], ["O", 0.4786, 0.3213, 0.4868], ["Ba", 0.3294, 0.5462, 0.0585], ["O", 0.1594, 0.0865, 0.5408], ["Ba", 0.3851, 0.1153, 0.8344], ["Ba", 0.7589, 0.5759, 0.0991], ["Ca", 0.4745, 0.8901, 0.406], ["O", 0.4272, 0.6609, 0.683], ["Ba", 0.0678, 0.7489, 0.4901], ["O", 0.2607, 0.8942, 0.1053], ["Ca", 0.0909, 0.0792, 0.7137], ["O", 0.635, 0.2126, 0.838], ["O", 0.1993, 0.612, 0.4091], ["Ca", 0.5955, 0.0186, 0.5733], ["O", 0.0473, 0.939, 0.9519], ["Ba", 0.8341, 0.7751, 0.3017], ["O", 0.2221, 0.4969, 0.8683], ["O", 0.476, 0.5066, 0.2079], ["O", 0.1634, 0.6304, 0.1315], ["Ba", 0.7396, 0.105, 0.3494], ["Ba", 0.3101, 0.2198, 0.5957], ["Ba", 0.7996, 0.5393, 0.6596], ["O", 0.6079, 0.2738, 0.2547], ["Ca", 0.2787, 0.9645, 0.5926], ["O", 0.6641, 0.7261, 0.0105], ["O", 0.9391, 0.41, 0.7118], ["Ca", 0.5701, 0.6757, 0.5771]]}, "run_times": ["r²SCAN and HSE06 on the channel's crystal in our DFT code (4 atoms): 11 s on 16 vCPUs (Intel Xeon).", "melt and quench of the insulator on the channel with PET-MAD, 10 runs (277 atoms): 812 to 1,783 s each on 16 vCPUs (AMD EPYC).", "r²SCAN relaxation of the stack in our DFT code, 10 runs (367 atoms): 680 to 2,554 s each on 16 vCPUs (Intel Xeon).", "melt, quench and vibrations of the glass with PET-MAD, on its energy's gradient, 6 runs (96 atoms): 2,388 to 3,480 s each on 4 vCPUs (AMD EPYC).", "r²SCAN relaxation of the glass in our DFT code, 6 runs (96 atoms): 109 to 918 s each on 16 vCPUs (AMD EPYC, Intel Xeon).", "levels of the glass in our DFT code, once with HSE06 and twice with dielectric-dependent PBE0, 6 runs (96 atoms): 302 to 595 s each on 16 vCPUs (AMD EPYC, Intel Xeon)."]}